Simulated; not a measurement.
{"formula": "LaAsO3", "space_group": "R3m", "property": "refractive index and optical absorption", "method": {"name": "r²SCAN by independent particles, moved to HSE06's gap, without excitons, local fields, phonons or spin–orbit coupling", "program": "dft", "known_error": "In our tests on 54 crystals with direct gaps over 1.2 eV, it missed the refractive index measured below the gap by 3% on average, while Abbe numbers were about a quarter too high, and absorption near the edge was often only half the measured."}, "notes": ["r²SCAN misplaces the f levels of La, so the transitions from or to them are unreliable.", "Coordinates of k are in the reciprocal axes of the conventional cell.", "The remaining notes are on the crystal's structure and ground state.", "The gap in r²SCAN is typically 20 to 30% too narrow, by our tests."], "caution": "The crystal's structure or ground state is in some doubt; see the notes after the results.", "values": {"refractive_index_at_long_wavelengths": 1.8, "electronic_permittivity": 3.24, "refractive_index_at_589_nm": 1.84, "refractive_index_at_589_nm_by_polarisation": {"across c": 1.85, "along c": 1.8}, "birefringence_at_long_wavelengths": 0.053, "birefringence_at_589_nm": 0.057, "abbe_number": 33, "onset_of_direct_absorption_at_1_per_μm_eV": 5.5, "onset_above_band_gap_eV": 0.2, "onset_of_direct_absorption_at_10_per_μm_eV": 5.56, "direct_absorption_at_589_nm_per_μm": 0, "efficiency_of_an_ideal_solar_cell_0.5_μm_thick_by_direct_absorption_percent": 0.0}, "structure": {"cell": {"a": 6.46, "c": 8.37}, "sites": [["La", "3a", 0, 0, 0], ["As", "3a", 0, 0, 0.3627], ["O", "9b", 0.1987, 0.8013, 0.9142]], "relaxed_in": "r²SCAN", "starting_structure": "a calculated one from the Alexandria database"}, "ground_state": {"method": "r²SCAN", "program": "dft", "energy_above_hull_meV_per_atom": 136, "magnetic_order": "none"}, "notes_on_the_results": {"notes": ["Every transition is moved up by 0.92 eV, which makes the least direct gap 5.50 eV, as in HSE06. The band gap in HSE06 is 5.31 eV, and without phonons nothing is absorbed between the two.", "The transition across r²SCAN's least direct gap, at the zone-boundary point k = (0.5, 0, 0.5), is allowed: its Kane energy 2|p|²/m is 1.38 eV, as a mean over polarisations (0.91 across c and 2.3 along c).", "Up to 13 eV, the mean ε₂, smoothed by 0.1 eV, has 5 peaks, of which the lowest in energy and the most prominent are 2.9 at 5.9 eV, 3.4 at 7.4 eV, 5.4 at 10.1 eV and 3.0 at 12.0 eV.", "The onsets share the error of HSE06's gap. In our tests on crystals other than halides to which it gave 4 to 6 eV, HSE06 missed 14 measured band gaps by 0.4 eV on average, nearly always too narrow, and 28 edges of absorption by as much, either way.", "The remaining notes are on the crystal's structure and ground state.", "The crystal lies 136 meV per atom above another structure of this formula, one from Alexandria in space group P2_1/c.", "Another structure of this formula, one from the Materials Project in space group P2_1/m, lies 132 meV per atom below the crystal."]}, "run_times": {"this_property": ["HSE06 single point with band energies (5 atoms, 54 k-points, bands at 6 k-points): 12 s on 16 vCPUs (AMD EPYC).", "r²SCAN single point with independent-particle optics (5 atoms, 175 k-points, 55 bands, k·p interpolation between the k-points): 10 s on 4 vCPUs (AMD EPYC).", "r²SCAN single point with independent-particle optics (5 atoms, 175 k-points, 1 k-point for the optics, 25 empty bands): 5 s on 4 vCPUs (AMD EPYC).", "Together these used 4.2 vCPU-minutes."]}}